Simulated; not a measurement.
{"formula": "Sr2Sn", "space_group": "Pnma", "property": "point defect", "of": {"defect": "V on Sr's site", "site": ["Sr", "4c", 0.1544, 0.25, 0.5745]}, "method": {"name": "HSE06 supercell at one k-point, with the atoms held where r²SCAN left them after a search in PBEsol, and corrected for its size", "program": "VASP 6.6.1, with our DFT code for the band gap and the permittivities, and pydefect 0.10.1 for the correction", "known_error": "Twelve levels of V to Ni in five semiconductors, none an oxide or halide, lay 0.2 eV too near the valence band on average and up to 0.75."}, "notes": ["Where V has a partly filled d or f shell, its levels are less sure, since its structures and spins come from semilocal functionals, and a hybrid too can misplace such a shell.", "Only the nearest neighbours are listed, so longer bonds may be left out."], "caution": "Some of these results are doubtful; see the notes after them.", "structure": {"cell": {"a": 8.462, "b": 5.377, "c": 10.102}, "sites": [["Sr", "4c", 0.0205, 0.25, 0.1793], ["Sr", "4c", 0.1544, 0.25, 0.5745], ["Sn", "4c", 0.2518, 0.25, 0.8941]], "relaxed_in": "r²SCAN", "starting_structure": "a measured one from the Crystallography Open Database"}, "values": {"host_band_gap_eV": 0.59, "stable_charges": [0], "transition_levels": []}, "ground_state": {"method": "r²SCAN", "program": "our DFT code", "energy_above_hull_meV_per_atom": 0, "magnetic_order": "none"}, "notes_on_the_results": {"notes": ["Charges from +3 to −3 were calculated, in a supercell of 48 atoms whose images lie 13.2 Å apart. There, at one mean-value k-point, away from Γ, VASP relaxed 42 defect structures with PBEsol, and then, with r²SCAN, the best at each charge that the defect held. A relaxation stops, often at its first step in the second functional, once it is predicted to gain under 4 meV more in the first or 8 meV in the second, and that gain is counted. One that runs out of steps may have up to 50 meV left. The size correction (after Kumagai and Oba) uses a static permittivity of 21 to 25 by axis, from our DFT code's perturbation theory with r²SCAN. That functional gives this crystal a direct gap of only 0.52 eV, so the permittivity is a rough one, from a coarse k-mesh that avoids the points of high symmetry. Of two sites it is on the one that is lowest at a charge of +3, by 1.47 eV in PBEsol. Its other charges were started only there, and on another site its levels may differ.", "VASP then ran HSE06 on five of the defect's structures and on the perfect cell, with the atoms held. Those are the states that were stable in r²SCAN or might become so, with any other spin that lay lowest in PBEsol but that neither of the two could hold, and the hybrid hasn't tested any other charge. The valence-band top is the perfect cell's highest level, moved by r²SCAN's step from its k-point to the true top, and the gap of 0.6 eV is HSE06's by our DFT code. These values leave out spin–orbit coupling, which narrows the ground state's gap by 0.02 eV.", "The defect is neutral at every Fermi level, with no level found in the gap. No positive state was found to be stable in the gap (though the crossing (+1/0) lies only 0.09 eV inside the valence band). No negative state was found to be stable in the gap (though the crossing (0/−1) lies only 0.02 eV inside the conduction band).", "Counting from the valence-band top, the study from r²SCAN's energies, in the same gap, has (+1/0) at 0.09 eV; (0/−1) at 0.58 eV.", "At a charge of 0, with three unpaired electrons and 94% of the atoms' spin on one V, it has 4 Sn at 2.96 to 3.23 Å and 7 Sr at 3.73 to 4.00 Å, where Sr had 4 Sn at 3.33 to 3.42 Å and 7 Sr at 3.95 to 4.04 Å.", "The remaining notes are on the crystal's structure and ground state.", "Learned potentials relaxed some other structures of this formula and put them higher, and DFT didn't calculate them, so one may still be lower.", "At its size, the gap in r²SCAN is typically 20 to 40% too narrow, by our tests, and can be under half the real one."]}, "run_times": {"this_property": ["Our DFT code, r²SCAN single point, 2 runs (12 atoms): 14 s (24 k-points) and 25 s (90 k-points) on 4 vCPUs (Intel Xeon).", "Our DFT code, HSE06 single point with band energies (12 atoms, 32 k-points, bands at 2 k-points): 91 s on 32 vCPUs (AMD EPYC).", "Our DFT code, r²SCAN single point with band energies (12 atoms, 54 k-points, bands at 4 k-points): 20 s on 4 vCPUs (Intel Xeon).", "Our DFT code, r²SCAN DFPT permittivity and Born charges with their ground state (12 atoms, 24 k-points): 2.7 min on 16 vCPUs (AMD EPYC).", "Our DFT code, r²SCAN DFPT Γ-point phonons with their ground state (12 atoms, 24 k-points): 6.1 min on 16 vCPUs (AMD EPYC).", "pydefect, finite-size charge corrections, 48 runs: 2 to 4 s each on 4 vCPUs, summing to 1.9 min.", "Its runs, timed or not, include those on the perfect crystal, and the semilocal search for the defect's structures."]}}